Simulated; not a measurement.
{"capacitor": "A film of wurtzite GaN (0001), 8 cation planes thick, at the polar bulk's lattice, between SrO-ended SrRuO₃(001) electrodes", "model": "It's a periodic stack at 0 K, which starts as one domain with abrupt, coherent interfaces, though the search may move their outermost anions. One slab of the electrode joins the film's top to the next image's bottom, which shorts the capacitor. The cell's area is 78.9 Å², each plane has 9 of the film's cations, and the electrodes are strained onto it. Unless a change is named, the film starts stoichiometric, in whole bilayers. Polarisation is counted from the flat, layered form's, so it points to the metal-polar face.", "method": "Plane-wave PAW DFT in VASP 6.6.1 at 520 eV, with 3 irreducible k-points, Gaussian smearing of 0.15 eV and no spin. For each face the learned potential PET-MAD proposed structures, from a basin-hopping search of the registry and the outermost atoms' places, at one orientation of the electrode. Where it found several low ones, they were ranked by three DFT steps each, in a film of 6 cation planes whose middle was held as in the bulk. The whole stack's atoms and its third cell vector were then relaxed in r²SCAN+rVV10, with PET-MAD proposing the steps. Every other method is a single point on that structure. A barrier is the distance from the Fermi level to the film's band edge, extrapolated to its outermost cations along the straight line of the electrostatic potential at its middle's atoms, whose slope is the field. In a polar (001) fluorite that line is fitted with a tail from each face, which falls to 31% a plane, so its field is the one that the middle would have without the faces' distortions. r²SCAN+rVV10's edges are those of a crystal that repeats the film's middle, on a Γ-centred mesh and without spin–orbit coupling. Each other method's edges are those, moved by its difference from r²SCAN+rVV10 in the bulk. r²SCAN+rVV10, PBEsol, LDA and RPBE, whose gaps are too small, are each self-consistent in the whole stack. The values with HSE06's edges keep r²SCAN+rVV10's potential and Fermi level in the stack. The polarisation is the Berry phase of the crystal that repeats the middle, and the displacement field adds the electrons' response to the film's field, by PBEsol's optical permittivity. A layer's offset is null where it lacks a fifth or more of the bulk's anions. A contact is a pair within 1.2 times the sum of its covalent radii, and isn't a bond where anions lie between two metals.", "known_errors": "These ideal interfaces miss our marks against measured ones, which are rough, oxidised and full of defects. Our 52 barriers with HSE06's edges are a mean of 0.6 eV (28%) off, counting three that we couldn't calculate as wholly wrong, and their changes between electrodes 0.47 eV (94%), with 71% of signs right. In GaN the Fermi level always came out too near the valence band, by up to 1.2 eV. In our own tests, HSE06 in the whole stack differed from its edges alone by a mean of 0.15 eV, and by up to 0.7 (25%). An electrode twice as thick moved two stacks' barriers by up to 0.07 eV (3%), and Quantum ESPRESSO matched VASP's PBEsol barriers to a mean of 0.01 eV (under 1%). The barriers' changes on switching also miss our mark. Eight are a mean of 0.7 eV (130%) from measured ones, which is worse than guessing no change. SrRuO₃'s screening length on BaTiO₃ is 2.1 and 3.4 times two measured ones. An electrode twice as thick moved two stacks' changes by 0.05 eV (14 and 10%). Faces of nearly the same energy can have very different barriers, and the search can miss a lower one. Between HfO₂, Hf₀.₅Zr₀.₅O₂ and ZrO₂ on one electrode, beyond the usual shift between those films, 30% of the barriers differed by over 0.25 eV (14% of their mean), and the worst by 2.5 eV, which can reverse the change on switching. So such a difference may come from the face that was found, and not from the film or electrode.", "numerical_checks": "The relaxation took 20 DFT points, and left a largest force of 0.034 eV/Å. A single point with spin ended with moments of up to 1.77 µB, on Ru, and an energy 3.249 eV a cell lower. A finer k-mesh moves PBEsol's barriers by up to 0.004 eV (0.2% of its gap), and the voltage across the film from -2.929 to -2.935 V (by 0%). Spin moves r²SCAN+rVV10's barriers by up to 0.100 eV (4.3% of its gap), and the voltage across the film from -3.236 to -3.423 V (by 6%).", "doubts": ["Some of these results are doubtful; see the notes after them."], "the_film's_bulk": {"lattice": "stress-free", "atoms_in_its_cell": 4, "that_cell's_r²SCAN+rVV10_edges_A": [3.181, 3.181, 5.181], "angles_deg": [90.0, 90.0, 120.0], "gaps_eV": {"r²SCAN+rVV10": 2.32, "PBEsol": 1.91, "LDA": 1.96, "RPBE": 2.01, "TASK": 3.0, "HSE06": 3.25}, "the_polar_phase's_r²SCAN+rVV10_polarisation_across_the_film_uC_per_cm2": 133.9, "its_PBEsol_optical_permittivity": 5.9}, "the_electrodes": {"crystal": "cubic perovskite SrRuO₃", "face": "SrO-ended SrRuO₃(001)", "r²SCAN+rVV10_bulk_a_b_c_A": [3.919, 3.919, 3.919], "principal_strains_to_fit_the_film_percent": [3.3, -0.6], "atomic_planes": 7, "atoms_in_its_first_plane": {"O": 5, "Sr": 5}}, "on_switching": {"about": "The downward state is the upward one inverted. Each polarity has its own lowest interfaces, so these include any change in their bonding or registry, which a real electrode may not follow. The effective screening length is ε₀ times the barrier's change over the displacement field's, and is negative where that bonding outweighs the imperfect screening.", "either_electrode": {"electron_barrier_with_the_polarisation_pointing_away_less_towards_it_eV": {"r²SCAN+rVV10": 3.24, "PBEsol": 2.93, "LDA": 2.94, "RPBE": 3.0, "the_methods_agree_in_sign": "yes", "PBEsol_on_a_finer_k-mesh": 2.93, "r²SCAN+rVV10_with_spin": 3.42}, "r²SCAN+rVV10_effective_screening_length_A": 0.124}}, "polarised_upwards": {"outcome": "It stays polar, with 93% of the bulk's polarisation across its middle.", "between_the_outermost_cation_planes_A": 18.03, "barriers_at_the_bottom_and_top_eV": {"HSE06's edges on r²SCAN+rVV10's line-up": {"for_electrons": [2.94, -0.3], "for_holes": [0.29, 3.53]}, "r²SCAN+rVV10": {"for_electrons": [2.57, -0.67], "for_holes": [-0.27, 2.97]}, "PBEsol": {"for_electrons": [2.15, -0.78], "for_holes": [-0.26, 2.67]}, "LDA": {"for_electrons": [2.2, -0.75], "for_holes": [-0.25, 2.69]}, "RPBE": {"for_electrons": [2.25, -0.75], "for_holes": [-0.26, 2.75]}, "PBEsol_on_a_finer_k-mesh": {"for_electrons": [2.15, -0.79], "for_holes": [-0.26, 2.68]}, "r²SCAN+rVV10_with_spin": {"for_electrons": [2.65, -0.77], "for_holes": [-0.36, 3.07]}}, "upward_field_in_the_film_MV_per_cm": {"r²SCAN+rVV10": -17.9, "PBEsol": -16.2, "LDA": -16.3, "RPBE": -16.7}, "r²SCAN+rVV10_in_the_middle": {"upward_polarisation_of_its_structure_at_no_field_uC_per_cm2": 124.7, "upward_displacement_field_uC_per_cm2": 115.3, "strain_across_the_film_percent": -0.4}, "r²SCAN+rVV10_cation_planes_from_the_bottom": {"height_A": [0.0, 2.58, 5.16, 7.74, 10.32, 12.89, 15.48, 18.03], "cations'_offset_above_their_layer's_anions_A": [0.89, 0.58, 0.59, 0.59, 0.59, 0.59, 0.59, 0.55], "that_offset_in_the_bulk_A": [0.64, 0.64, 0.64, 0.64, 0.64, 0.64, 0.64, 0.64], "states_at_the_Fermi_level_per_eV_and_cation": [0.082, 0.014, 0.0023, 0.00051, 0.00048, 0.0017, 0.013, 0.096], "cations'_mean_Bader_charge_e": [1.59, 1.62, 1.62, 1.62, 1.62, 1.62, 1.61, 1.51]}, "r²SCAN+rVV10_interfaces": {"bottom": {"outermost_cations_to_the_electrode's_first_plane_A": 2.95, "that_plane's_buckling_A": 0.4, "outermost_non-metals'_heights_beyond_those_cations_A": {"N": [0.55, 0.58, 0.6, 0.61, 0.62, 0.63, 0.66, 0.66, 3.14]}, "this_face_has_reacted": "The electrode took 1 of the film's N in each cell, against 9 of its cations in a plane.", "anions_that_changed_places": "In each cell, 1 of the electrode's O changed places with the film's N. The distance to the electrode, its buckling and its charge count each where it now lies, and the other values where it came from.", "Bader_charge_of_the_electrode's_nearer_half_e_per_nm2": 3.19, "outermost_non-metals'_mean_Bader_charges_e": {"N": -1.49}, "search": "PET-MAD relaxed 192 structures, and DFT tried 4. In J/m² over the chosen one they had 0.00, 0.07, 0.00, 0.37 in r²SCAN+rVV10, roughly, and 0.00, 0.13, 0.18, 0.29 on PET-MAD."}, "top": {"outermost_cations_to_the_electrode's_first_plane_A": 2.41, "that_plane's_buckling_A": 0.98, "outermost_non-metals'_heights_beyond_those_cations_A": {"N": [-0.69, -0.68, -0.64, -0.63, -0.52, -0.51, -0.5, -0.46, -0.34]}, "contacts_from_the_film_to_the_electrode": [{"pair": "Ga–O", "per_nm2": 6.3, "shortest_and_mean_A": [1.83, 1.84]}, {"pair": "Ga–Sr", "per_nm2": 19.0, "shortest_and_mean_A": [2.94, 3.45]}], "Bader_charge_of_the_electrode's_nearer_half_e_per_nm2": -2.5, "outermost_non-metals'_mean_Bader_charges_e": {"N": -1.59}, "search": "PET-MAD relaxed 192 structures, and DFT tried 4. In J/m² over the chosen one they had 0.00, 0.05, 0.15, 0.15 in r²SCAN+rVV10, roughly, and 0.00, 0.01, 0.11, 0.19 on PET-MAD."}}, "r²SCAN+rVV10_structure": {"formula": "N72Ga72O50Sr20Ru15", "cell_A": [[0.0, 5.51, 0.0], [-14.316, 2.755, 0.0], [6.038, 1.285, 34.969]], "only_these_atoms_are_printed": "those from 0.7 Å inside the outermost cations' planes to 3.7 Å outside"}}, "notes_on_the_results": {"doubts": ["In this stack, the bottom electrode's plane 1, counted from the film, rearranged, with atoms 0.9 Å (rms) from its crystal's sites.", "In this stack, the top electrode's plane 1, counted from the film, rearranged, with atoms 0.5 Å (rms) from its crystal's sites.", "In this stack, the bottom face reacted in the search and isn't abrupt, as the electrode took 1 of the film's N in each cell, against 9 of its cations in a plane.", "In this stack, in r²SCAN+rVV10 a band edge at a face is past the Fermi level, so carriers have spilled into the film. "]}, "run_times": ["r²SCAN+rVV10 relaxation of the film's bulk crystal in VASP (4 atoms): 376 s on 32 vCPUs (AMD EPYC).", "r²SCAN+rVV10, PBEsol, LDA, RPBE, TASK band edges of the film's bulk crystal in VASP (4 atoms): 32 s on 32 vCPUs (AMD EPYC).", "HSE06 band edges of the film's bulk crystal in VASP (4 atoms): 191 s on 32 vCPUs (AMD EPYC).", "r²SCAN+rVV10 Berry phases and PBEsol optical permittivity of the film's bulk crystal in VASP (4 atoms): 230 s on 32 vCPUs (AMD EPYC).", "r²SCAN+rVV10 relaxation of an electrode's bulk crystal in VASP (5 atoms): 482 s on 16 vCPUs (AMD EPYC).", "search for an interface's structure with the learned potential PET-MAD, 2 runs (157 atoms): 890 to 1,099 s each on 32 vCPUs (AMD EPYC).", "first relaxation of a capacitor with the learned potential PET-MAD, 8 runs (193 to 229 atoms): 21 to 46 s each on 8 vCPUs (AMD EPYC, Intel Xeon).", "r²SCAN+rVV10 relaxation of a capacitor in VASP, with steps from PET-MAD, 9 runs (193 to 229 atoms): 7,442 to 19,541 s each on 32 vCPUs (AMD EPYC, Intel Xeon).", "r²SCAN+rVV10 single point of a capacitor in VASP, with Bader charges by critic2 (229 atoms): 5,129 s on 32 vCPUs (AMD EPYC).", "PBEsol, LDA, RPBE single points of a capacitor in VASP (229 atoms): 5,313 s on 32 vCPUs (AMD EPYC).", "PBEsol single point of a capacitor in VASP (229 atoms): 5,838 s on 32 vCPUs (AMD EPYC).", "r²SCAN+rVV10 single point of a capacitor with spin in VASP (229 atoms): 11,812 s on 32 vCPUs (AMD EPYC).", "single points of a capacitor in VASP, with no result: 5,314 s on 32 vCPUs (Intel Xeon).", "r²SCAN+rVV10 band edges and Berry phase of a crystal that repeats the film's middle in VASP (4 atoms): 37 s on 32 vCPUs (AMD EPYC)."]}